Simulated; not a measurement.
{"formula": "NiPt5Ag2", "space_group": "I4/mmm", "property": "magnetic moments under pressure", "method": {"name": "r²SCAN, from cells of slightly less and more volume with the shape and atoms relaxed, at 0 K", "program": "dft", "known_error": "In our tests of r²SCAN on three strongly magnetic metals, the net moment's fall with pressure was within 12% of the measured one in two of them, but three times too small in YFe₂, and in 29 crystals whose d ln m/d ln V was 1 or more, another meta-GGA found no magnetic order in half, and typically differed by a factor of two in the rest."}, "notes": ["The values leave out spin–orbit coupling.", "The remaining notes are on the crystal's structure and ground state.", "r²SCAN can give a metal moments that are too large, or that the real one lacks, and can choose the wrong order."], "caution": "Some of these results are doubtful; see the notes after them.", "values": {"log_moment_slope_with_log_volume": 0.86, "hydrostatic_bulk_modulus_GPa": 200}, "structure": {"cell": {"a": 3.901, "c": 16.03}, "sites": [["Ni", "2a", 0, 0, 0], ["Pt", "2b", 0, 0, 0.5], ["Pt", "8g", 0, 0.5, 0.1164], ["Ag", "4e", 0, 0, 0.2502]], "relaxed_in": "r²SCAN", "starting_structure": "a calculated one from the Alexandria database"}, "ground_state": {"method": "r²SCAN", "program": "dft", "energy_above_hull_meV_per_atom": 57, "magnetic_order": "ferromagnetic"}, "notes_on_the_results": {"notes": ["With 2% less and more volume (steps of 0.02 in ln V), and the shape and atoms relaxed, in the same magnetic order, the pressure changes by +4.23 and −3.76 GPa, which is a bulk modulus of 200 GPa. Each 1% of volume changes a by 0.30% and c by 0.41%.", "The integral of the spin density's size, which is 0.31 μB per atom, changes by −1.82% when squeezed and by +1.61% when stretched, so d ln m/d ln V is 0.86. The net moment changes by −0.031 and +0.027 μB per formula unit.", "Its elastic constants didn't settle whether the structure is mechanically stable, and these results are for it with its symmetry kept."]}, "run_times": {"this_property": ["r²SCAN relaxation in a fixed cell, 7 runs (8 atoms, 800 k-points, spin-polarised): from 8 s (1 step) to 18 s (3 steps) on 16 vCPUs (AMD EPYC), summing to 1.8 min."]}}